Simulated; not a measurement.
{"formula": "LiPuO2(PO4)", "space_group": "P-1", "property": "electric field gradients and quadrupole couplings", "method": {"name": "r²SCAN+U (U = 1 eV on Pu)", "program": "dft", "known_error": "In our tests on 74 crystals, none a known magnet or with a U, 83 quadrupole couplings lay typically 10% from the measured ones, but small ones can be far off, and in four salts with nearly degenerate d orbitals Fe's Mössbauer splittings were mostly 1.6 to 3 times too large."}, "notes": ["The gradients are for atoms at rest. Vzz is the tensor's principal value of largest size. A coupling is the size of eQVzz/h, for the isotope's tabulated quadrupole moment Q (Stone, IAEA, INDC(NDS)-0833, 2021). A site's number counts its element's sites in the structure's order.", "Spin–orbit coupling is left out, which can move the gradients at and beside Pu. In our tests it moved some heavy elements' by next to nothing, and Bi's in Bi₂Se₃ by over half.", "The gradients are those of the magnetic state, whose order, uneven filling of the orbitals or slight distortion can give a site a gradient or an asymmetry that the structure's symmetry forbids. Where it makes a site's atoms differ, the largest is given. An NQR line leaves out the hyperfine field of that order, which would split it.", "The remaining notes are on the crystal's structure and ground state.", "r²SCAN+U can choose the wrong magnetic order, or give one to a crystal that really has none."], "caution": "Some of these results are doubtful; see the notes after them.", "structure": {"cell": {"a": 4.926, "b": 5.061, "c": 9.973, "alpha": 90.07, "beta": 82.67, "gamma": 74.52}, "sites": [["Li", "2i", 0.0631, 0.5469, 0.2296], ["Pu", "1a", 0, 0, 0], ["Pu", "1h", 0.5, 0.5, 0.5], ["P", "2i", 0.4299, 0.9706, 0.2556], ["O", "2i", 0.1689, 0.5334, 0.5961], ["O", "2i", 0.2333, 0.6756, 0.0067], ["O", "2i", 0.2223, 0.1466, 0.1651], ["O", "2i", 0.2753, 0.1504, 0.8279], ["O", "2i", 0.3115, 0.734, 0.3129], ["O", "2i", 0.4538, 0.1505, 0.3736]], "relaxed_in": "r²SCAN+U (U = 1 eV on Pu)", "starting_structure": "a guess, made by putting other elements into another crystal's structure, and relaxing or resizing it with learned potentials"}, "values": {"sites": {"Li": {"Vzz_1e21_V_per_m2": 0.15, "asymmetry": 0.52, "Vzz_axis": "at 86° to its shortest bond (to O)", "isotope": "7Li", "quadrupole_coupling_size_MHz": 0.146, "highest_NQR_line_MHz": 0.076}, "Pu1": {"Vzz_1e21_V_per_m2": null}, "Pu2": {"Vzz_1e21_V_per_m2": null}, "P": {"Vzz_1e21_V_per_m2": 0.43, "asymmetry": 0.89}, "O1": {"Vzz_1e21_V_per_m2": 4.03, "asymmetry": 0.25, "isotope": "17O", "quadrupole_coupling_size_MHz": 2.5, "highest_NQR_line_MHz": 0.74}, "O2": {"Vzz_1e21_V_per_m2": 2.84, "asymmetry": 0.15, "isotope": "17O", "quadrupole_coupling_size_MHz": 1.76, "highest_NQR_line_MHz": 0.524}, "O3": {"Vzz_1e21_V_per_m2": 8.25, "asymmetry": 0.31, "isotope": "17O", "quadrupole_coupling_size_MHz": 5.11, "highest_NQR_line_MHz": 1.5}, "O4": {"Vzz_1e21_V_per_m2": 8.75, "asymmetry": 0.21, "isotope": "17O", "quadrupole_coupling_size_MHz": 5.41, "highest_NQR_line_MHz": 1.61}, "O5": {"Vzz_1e21_V_per_m2": 8.41, "asymmetry": 0.5, "isotope": "17O", "quadrupole_coupling_size_MHz": 5.2, "highest_NQR_line_MHz": 1.49}, "O6": {"Vzz_1e21_V_per_m2": 9.15, "asymmetry": 0.33, "isotope": "17O", "quadrupole_coupling_size_MHz": 5.67, "highest_NQR_line_MHz": 1.66}}}, "ground_state": {"method": "r²SCAN+U", "program": "dft", "energy_above_hull_meV_per_atom": 17, "magnetic_order": "ferromagnetic", "kind_of_order_is_decided_in_this_method": false}, "notes_on_the_results": {"notes": ["In 10²¹ V/m², Vzz comes out as +151 (asymmetry 0.11) at Pu1 and +142 (asymmetry 0.56) at Pu2. That isn't given as a value, since the f shell may be partly filled, and this calculation can't be relied on for which of its orbitals are filled.", "Where the asymmetry is near 1, Vzz's sign and axis say little.", "The remaining notes are on the crystal's structure and ground state.", "The ground state's moments on plutonium are the spins alone, without the orbital moments that spin–orbit coupling brings. The real moments on plutonium, and their order, may be quite different, or they may vanish.", "The magnetic order is undecided, since the lowest states are too close to rank with confidence.", "The gap depends on the order: in r²SCAN+U and on the same k-points, another state, with opposed spins and no net moment, has a gap that is 0.06 eV wider.", "The electrons with a U may settle in several states, and this is the lowest that a search found in this cell."]}, "run_times": {"this_property": ["r²SCAN+U single point with electric field gradients (18 atoms, 192 k-points, spin-polarised): 80 s on 16 vCPUs (Intel Xeon)."]}}